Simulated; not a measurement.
{"formula": "AgZn2GaTe4", "space_group": "I-42m", "property": "Seebeck coefficient against doping and temperature", "of": {"carriers": "electrons"}, "method": {"name": "Boltzmann equation at a constant relaxation time, on HSE06's bands with spin–orbit coupling, as our own script fitted them to its levels and r²SCAN's", "program": "The DFT code and BoltzTraP2 26.3.1", "known_error": "In our only tests with gaps over 1 eV in r²SCAN, on three oxides and TiCoSb, whose gaps reach 2.2 eV, it fell short of all 14 measured coefficients, typically by a third."}, "notes": ["BoltzTraP2 interpolated the bands from 112 k-points that symmetry leaves distinct, and misses further points near the edges by about 1 meV.", "Each mass is that of one parabolic band with as many electrons and the same conductivity or Seebeck coefficient.", "The values without an axis are for grains of all orientations side by side.", "While one sign of carrier conducts, the coefficient depends on how the relaxation time changes with energy, and not on its length. The second set of values has scattering in proportion to the density of states, which in doped crystals missed measurements by more, nearly always falling short, and sometimes had the wrong sign.", "Doping only moves the Fermi level in the static crystal's bands, which is crude at 10²¹ per cm³. Phonon drag and polarons are left out, and whether the crystal can be so doped or so heated isn't calculated.", "The remaining notes are on the crystal's structure and ground state.", "r²SCAN+rVV10 puts Cu's and Ag's filled d levels too high, so such a compound's gap is typically 0.6 to 1.1 eV too narrow, and can close.", "With spin–orbit coupling a gap in r²SCAN+rVV10 is usually too narrow, so it needn't be nearer the real one than the gap without."], "caution": "Some of these results are doubtful; see the notes after them.", "values": {"net_doping_per_cm3": [1e+18, 1e+19, 1e+20, 1e+21], "seebeck_coefficient_microvolt_per_K": {"300 K": [-218, -74, -39, null], "600 K": [-310, -138, -85, null], "900 K": [-387, -210, -134, null]}, "seebeck_coefficient_with_scattering_by_density_of_states_microvolt_per_K": {"300 K": [-168, -38, 53, null], "600 K": [-249, -81, 37, null], "900 K": [-306, -124, 10, null]}, "seebeck_coefficient_by_axis_microvolt_per_K": {"a": {"300 K": [-218, -74, -40, null], "600 K": [-310, -139, -88, null], "900 K": [-388, -212, -140, null]}, "c": {"300 K": [-218, -74, -36, null], "600 K": [-309, -138, -77, null], "900 K": [-383, -205, -121, null]}}, "conductivity_over_relaxation_time_1e18_per_ohm_m_s": {"300 K": [0.23, 2.0, 12, null], "600 K": [0.21, 1.9, 11, null], "900 K": [0.17, 1.6, 9.2, null]}, "conductivity_over_relaxation_time_by_axis_1e18_per_ohm_m_s": {"a": {"300 K": [0.23, 2.0, 12, null], "600 K": [0.21, 1.9, 11, null], "900 K": [0.17, 1.6, 9.4, null]}, "c": {"300 K": [0.23, 2.0, 11, null], "600 K": [0.21, 1.9, 10, null], "900 K": [0.17, 1.5, 8.7, null]}}, "undoped_seebeck_coefficient_microvolt_per_K": {"900 K": -463}, "undoped_seebeck_coefficient_with_scattering_by_density_of_states_microvolt_per_K": {"900 K": -826}, "undoped_seebeck_coefficient_by_axis_microvolt_per_K": {"a": {"900 K": -465}, "c": {"900 K": -459}}, "undoped_conductivity_over_relaxation_time_1e18_per_ohm_m_s": {"900 K": 0.00034}, "undoped_conductivity_over_relaxation_time_by_axis_1e18_per_ohm_m_s": {"a": {"900 K": 0.00034}, "c": {"900 K": 0.00034}}, "undoped_carriers_of_each_sign_per_cm3": {"900 K": 1500000000000000.0}, "fermi_level_above_the_conduction_band_bottom_eV": {"300 K": [0.01, 0.13, 0.44, null], "600 K": [-0.05, 0.11, 0.4, null], "900 K": [-0.14, 0.06, 0.33, null]}, "conductivity_mass_in_electron_masses": {"300 K": [0.12, 0.14, 0.24, null], "600 K": [0.14, 0.15, 0.27, null], "900 K": [0.16, 0.18, 0.31, null]}, "seebeck_mass_in_electron_masses": {"300 K": [0.11, 0.12, 0.28, null], "600 K": [0.12, 0.13, 0.32, null], "900 K": [0.14, 0.16, 0.37, null]}, "highest_power_factor_over_relaxation_time_1e10_W_per_m_K2_s": {"300 K": 3.6, "600 K": 19, "900 K": 37}, "doping_at_that_power_factor_per_cm3": {"300 K": 2e+20, "600 K": 3e+20, "900 K": 4e+20}, "seebeck_coefficient_at_that_power_factor_microvolt_per_K": {"300 K": -47, "600 K": -98, "900 K": -125}, "with_a_coefficient_of_at_least_100_microvolt_per_K": {"highest_power_factor_over_relaxation_time_1e10_W_per_m_K2_s": {"300 K": 1.3, "600 K": 3.6}, "doping_at_that_power_factor_per_cm3": {"300 K": 3e+18, "600 K": 1e+19}, "seebeck_coefficient_at_that_power_factor_microvolt_per_K": {"300 K": -136, "600 K": -123}}, "gap_of_these_bands_eV": 1.5}, "structure": {"cell": {"a": 6.201, "c": 12.104}, "sites": [["Ag", "2a", 0, 0, 0], ["Zn", "4d", 0, 0.5, 0.25], ["Ga", "2b", 0, 0, 0.5], ["Te", "8i", 0.2411, 0.2411, 0.3717]], "relaxed_in": "r²SCAN+rVV10", "starting_structure": "a guess, made by putting other elements into a structure that a learned potential had relaxed, and scaling its cell"}, "ground_state": {"method": "r²SCAN+rVV10", "program": "dft", "energy_above_hull_meV_per_atom": 5, "magnetic_order": "none"}, "notes_on_the_results": {"notes": ["The bands are r²SCAN's, corrected by a fit to HSE06's own levels at 35 k-points. Near the edges the fit misses a point that is left out of it by about 1 meV, on average.", "The bands have a gap of 1.50 eV, against a gap of 1.05 eV in r²SCAN with spin–orbit coupling.", "Within 0.3 eV of their bottom, the conduction bands have minima at Γ (one valley).", "The undoped values hang on the gap, and the coefficient above all on the assumption that electrons and holes have the same relaxation time. At 900 K they hold only for a perfect crystal, since a real one's defects can outnumber so few carriers. At 900 K the coefficient can be tens of μV/K off, since the sums count no state over 18 kT from the Fermi level. At 300 and 600 K the gap is too wide for the sums to give them.", "A null Seebeck coefficient at one doping is where the Fermi level would lie over 0.5 eV beyond the gap, which wasn't calculated.", "The highest power factor is sought among the dopings of 10¹⁷ to 10²¹ per cm³ that give the coefficient the carriers' own sign, and leave the Fermi level within 0.5 eV of the gap. At 300, 600 and 900 K it is still rising at one of those limits. At 300 and 600 K its coefficient is under 100 μV/K in size, so the carriers' own conduction of heat would leave a poor thermoelectric."]}, "run_times": {"this_property": ["r²SCAN single point, 2 runs (8 atoms): 11 s (36 k-points) and 13 s (200 k-points) on 4 vCPUs (AMD EPYC).", "r²SCAN single point with band energies, 2 runs (8 atoms, 36 k-points): 8 s (bands at 3 k-points) and 14 s (bands at 49 k-points) on 4 vCPUs (AMD EPYC).", "r²SCAN+SOC single point with band energies, 4 runs (8 atoms, 36 k-points): from 13 s (bands at 19 k-points) to 27 s (bands at 70 k-points) on 16 vCPUs (AMD EPYC), summing to 76 s.", "r²SCAN+SOC single point with band energies (8 atoms, 36 k-points, bands at 5 k-points): 30 s on 4 vCPUs (AMD EPYC).", "Gaussian-process model of a hybrid's correction to the bands, 3 runs: 1 to 2 s each on 4 vCPUs, summing to 5 s.", "HSE06+SOC single point with band energies, 2 runs (8 atoms, 16 k-points, light settings): 2.2 min (bands at 12 k-points) and 2.9 min (bands at 18 k-points) on 16 vCPUs (AMD EPYC).", "BoltzTraP2, band interpolation and Boltzmann transport (8 atoms, 12 bands, 112 irreducible k-points): 12 s on 4 vCPUs (AMD EPYC).", "BoltzTraP2, band interpolation and search for valleys (8 atoms, 12 bands, 112 irreducible k-points): 8 s on 4 vCPUs (AMD EPYC).", "Together these used 1.8 vCPU-hours."]}}